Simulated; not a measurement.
{"formula": "Tl3CrSb2Se6", "space_group": "C2/m", "property": "relaxed structure and formation energy", "method": {"name": "r²SCAN+rVV10", "program": "our DFT code"}, "notes": ["A learned potential took the relaxation's first steps, and DFT finished it. No distortion of lower symmetry was looked for, except any that an order of spins or orbitals brings, so the crystal may be unstable against one.", "The values with spin–orbit coupling rest on a further run, with no atom moved and the spins started along c. All the others leave it out. In our tests on six compounds, our DFT code and VASP differed by 0.01 eV per atom on average in the coupling's effect on the formation energy.", "The hull is built from a list of measured and predicted phases of these elements, in the same method. Most of those were relaxed by a learned potential and then loosely by DFT, which in a few left the potential's cell as it was.", "In our tests the cohesive energies of 22 transition metals missed by 0.4 eV per atom on average, and a compound carries its elements' errors in proportion.", "Without spin–orbit coupling, which lowers free atoms of Tl, Pb, Bi and Po, the cohesive energy is too high.", "A label such as Tl1 counts that element's sites, in the structure's order.", "Our list of phases has no other structure of this formula, so none was compared.", "r²SCAN+rVV10 can choose the wrong magnetic order, or give one to a crystal that really has none."], "caution": "Some of these results are doubtful; see the notes after them.", "values": {"formation_energy_eV_per_atom": -0.479, "energy_above_hull_meV_per_atom": 20, "cohesive_energy_eV_per_atom": 3.2, "band_gap_eV": 0.18, "gap_is_direct": false, "least_direct_gap_eV": 0.5, "density_g_per_cm3": 7.23, "volume_Å3_per_atom": 26.46, "magnetic_order": "ferromagnetic", "kind_of_order_is_decided_in_this_method": false, "net_moment_μB_per_formula_unit": 3.0, "formation_energy_with_spin_orbit_eV_per_atom": -0.443, "band_gap_with_spin_orbit_eV": 0.12, "dimensions_of_bonding": 3, "is_polar": false, "nearest_neighbours_Å": {"Cr–Se": 2.58, "Sb–Se": 2.85, "Tl–Se": 3.19}, "neighbours": {"Tl1": "6 Se (4 at 3.20 and 2 at 3.36 Å) [TlSe₆ octahedron, angles 70 to 110°]", "Tl2": "6 Se (2 at 3.19, 2 at 3.21 and 2 at 3.35 Å) [TlSe₆ octahedron, angles 70 to 106°]", "Cr": "6 Se (4 at 2.58 and 2 at 2.62 Å) [CrSe₆ octahedron]", "Sb": "6 Se (2 at 2.85, 2 at 2.86 and 2 at 2.89 Å) [SbSe₆ octahedron, angles 80 to 95°]", "Se1": "1 Cr at 2.62 Å, 2 Sb at 2.89 Å and 3 Tl (2 at 3.21 and 1 at 3.36 Å)", "Se2": "1 Cr at 2.58 Å, 2 Sb at 2.85 and 2.86 Å and 3 Tl (1 at 3.19, 1 at 3.20 and 1 at 3.35 Å)"}, "shortest_distances_of_other_pairs_Å": {"Tl–Tl": 3.9}, "lowest_mixture_of_other_formulas": [{"formula": "TlSbSe2", "space_group": "P2_1/m", "share_of_atoms": 0.667, "formation_energy_eV_per_atom": -0.389, "structure_is_from": "the Materials Project"}, {"formula": "TlCrSe2", "space_group": "P-3m1", "share_of_atoms": 0.333, "formation_energy_eV_per_atom": -0.72, "structure_is_by_analogy": true}], "energy_above_that_mixture_meV_per_atom": 20}, "structure": {"cell": {"a": 6.983, "b": 12.028, "c": 7.899, "beta": 106.85}, "sites": [["Tl", "2a", 0, 0, 0], ["Tl", "4g", 0, 0.324, 0], ["Cr", "2d", 0, 0.5, 0.5], ["Sb", "4h", 0, 0.1666, 0.5], ["Se", "4i", 0.266, 0, 0.7067], ["Se", "8j", 0.216, 0.3481, 0.6969]], "relaxed_in": "r²SCAN+rVV10", "before_relaxation": {"source": "a calculated one from the Alexandria database", "space_group": "C2/m", "cell": {"a": 7.069, "b": 12.205, "c": 7.98, "beta": 107}, "sites": [["Tl", "2a", 0, 0, 0], ["Tl", "4g", 0, 0.325, 0], ["Cr", "2d", 0, 0.5, 0.5], ["Sb", "4h", 0, 0.1665, 0.5], ["Se", "4i", 0.2664, 0, 0.7023], ["Se", "8j", 0.2148, 0.3491, 0.6949]]}}, "notes_on_the_results": {"notes": ["Through its 6 Se, each Tl shares edges with 6 Tl, 2 Cr and 4 Sb, and corners with 2 Cr and 4 Sb. Through its 6 Se, Cr shares edges with 6 Tl and 6 Sb, and corners with 6 Tl. Through its 6 Se, Sb shares edges with 6 Tl, 3 Cr and 3 Sb, and corners with 6 Tl.", "The formation energy is relative to hcp Tl, antiferromagnetic bcc Cr, rhombohedral Sb and trigonal Se.", "The magnetic order is undecided, since the lowest states are too close to rank with confidence.", "The gap depends on the order: in r²SCAN+rVV10 and on the same k-points, another state, with opposed spins and no net moment, has a gap that is 0.47 eV wider.", "The band gap is indirect, from the zone-boundary point k = (0, 1, 0) to the zone-boundary point k = (0, 1, 0.5). Both edges of the gap belong to the majority spin. The least direct gap within one spin lies at a point near k = (0, 0.81, 0). Here k is in the reciprocal axes of the conventional cell.", "Spin–orbit coupling changes the gap by at most a third, and on average narrows the direct gaps by under a third of the least one, so the bands are taken not to be inverted by it.", "Calculated moments can open a gap as narrow as this crystal's in one that is really a metal, as r²SCAN's do in TaSe₂, though a real gap may also be wider."], "on_the_method": {"known_error": "On compounds with a large volume per atom in our tests, it missed measured formation enthalpies by 0.06 eV per atom and volumes by 1.7% on average. Its competing phases and elements may have used any of our builds. Put on one zero, their energies agreed within 0.13 meV per atom in nine of ten, but about one magnetic run in fifty ended in another state."}}, "run_times": {"relaxation_and_ground_state": ["The learned potential PET-OMat, first guess at the structure, which DFT may not use (12 atoms): 15 s on 4 vCPUs (Intel Xeon).", "Our DFT code, r²SCAN+rVV10 single point, 2 runs (12 atoms): 11 s (63 k-points, light settings) and 27 s (30 k-points, spin-polarised) on 4 vCPUs (Intel Xeon).", "Our DFT code, r²SCAN+rVV10 single point, 12 runs (spin-polarised): from 7 s (12 atoms, 63 k-points, light settings) to 41 s (24 atoms, 42 k-points, light settings) on 16 vCPUs (Intel Xeon), summing to 3.3 min.", "Our DFT code, r²SCAN+rVV10 relaxation, 4 runs (spin-polarised): from 26 s (12 atoms, 135 k-points, 4 steps) to 48 s (24 atoms, 80 k-points, 5 steps) on 16 vCPUs (Intel Xeon), summing to 2.3 min.", "Our DFT code, r²SCAN+rVV10 single point with band energies, 6 runs (12 atoms, spin-polarised): from 12 s (36 k-points, bands at 14 k-points) to 32 s (160 k-points, bands at 30 k-points) on 16 vCPUs (Intel Xeon), summing to 2.4 min.", "Our DFT code, r²SCAN+rVV10+SOC single point with band energies, 2 runs (12 atoms, 36 k-points): 37 s (bands at 14 k-points) and 46 s (with a search for the band edges over many further k-points) on 16 vCPUs (Intel Xeon).", "Together these used 2.6 vCPU-hours."]}}